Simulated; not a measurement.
{"series": "SiH2OC(CH3)(CHC(CH3)(O))* → SiHOC(CH3)(CHC(CH3)(O))* + H*, on the clean faces of conductors", "what_changes": "the face", "about": "These values are gathered from the members' own records, and the series may have further members that aren't given here. A pair of members is compared in the methods that have both. The methods disagree on it if two put it in opposite orders, each by more than any stated margin, and it's otherwise too close to tell if one is within that margin. Signs are counted likewise. A percentage is null where the mean size is within the margin. Agreement between methods doesn't show that they're right.", "quantities": [{"quantity": "the reaction's energy, in eV", "methods_and_checks": ["Plane-wave PAW DFT. rev-vdW-DF2 made the structures and vibrations, from starts that learned potentials proposed, and r²SCAN+rVV10, optB88-vdW and RPBE are single points on those structures. optB88-vdW is close kin to rev-vdW-DF2, so their agreement shows little, and RPBE has no dispersion, so it binds large fragments too weakly. A star marks what is adsorbed. Each fragment is alone in its cell on a clean face, where a film that grows is crowded and rough. Energies are electronic, with no zero-point energy unless they say so. Against 9 binding energies of H, O and small molecules on Ru, Rh and Ir, derived from measurements, the mean absolute error was 0.33 eV (29% of the mean size) in rev-vdW-DF2, 0.49 (43%) in r²SCAN+rVV10, 0.33 (29%) in optB88-vdW and 0.29 (25%) in RPBE. In rev-vdW-DF2, all of them were too strong. RPBE's error is mostly that of NH₃ and two alkanes, which it binds too weakly or not at all. In rev-vdW-DF2, 7 differences between them of over 0.2 eV (0.61 on average) were 25% off, and 100% had the right sign. So rev-vdW-DF2 missed our pass mark (0.2 eV and 25%, with differences under 50% off and 85% right in sign). Trends between faces are barely tested. No measured case had a halogen, a precursor or a large ligand, or was on Mo or a compound."], "members": [{"member": "Co(0001)", "rev-vdW-DF2": -0.16, "r²SCAN+rVV10": -0.21, "optB88-vdW": -0.16, "RPBE": -0.18}, {"member": "CoSi(100)", "rev-vdW-DF2": 0.46, "r²SCAN+rVV10": 0.51, "optB88-vdW": 0.49, "RPBE": 0.53}, {"member": "CoSi₂(110)", "rev-vdW-DF2": 0.14, "r²SCAN+rVV10": 0.12, "optB88-vdW": 0.13, "RPBE": 0.16}, {"member": "CoSi₂(111)", "rev-vdW-DF2": -0.35, "r²SCAN+rVV10": -0.41, "optB88-vdW": -0.32, "RPBE": -0.36}, {"member": "CsCl-type RuSi(110)", "rev-vdW-DF2": 0.16, "r²SCAN+rVV10": 0.21, "optB88-vdW": 0.18, "RPBE": 0.2}, {"member": "Cu(111)", "rev-vdW-DF2": 0.07, "r²SCAN+rVV10": -0.01, "optB88-vdW": 0.15, "RPBE": -0.02}, {"member": "Ir(100)", "rev-vdW-DF2": -1.15, "r²SCAN+rVV10": -1.29, "optB88-vdW": -1.06, "RPBE": -1.13}, {"member": "Ir(111)", "note": "SiH2OC(CH3)(CHC(CH3)(O))* has a pose 0.74 eV lower in rev-vdW-DF2 that counts as broken, though its Si–H distance is only 2.19 Å, so its energy depends on where a bond is taken to end.", "rev-vdW-DF2": -1.04, "r²SCAN+rVV10": -1.15, "optB88-vdW": -1.0, "RPBE": -1.02}, {"member": "Ir(211)", "note": "SiH2OC(CH3)(CHC(CH3)(O))* has a pose 0.67 eV lower in rev-vdW-DF2 that counts as broken, though its Si–H distance is only 2.13 Å, so its energy depends on where a bond is taken to end.", "rev-vdW-DF2": -1.31, "r²SCAN+rVV10": -1.53, "optB88-vdW": -1.16, "RPBE": -1.11}, {"member": "IrSi(011)", "rev-vdW-DF2": -0.23, "r²SCAN+rVV10": -0.33, "optB88-vdW": -0.16, "RPBE": -0.21}, {"member": "MnP-type RhSi(011)", "rev-vdW-DF2": -0.17, "r²SCAN+rVV10": -0.16, "optB88-vdW": -0.2, "RPBE": -0.26}, {"member": "Mo(110)", "rev-vdW-DF2": -0.22, "r²SCAN+rVV10": -0.25, "optB88-vdW": -0.22, "RPBE": -0.21}, {"member": "Mo(111)", "rev-vdW-DF2": -0.21, "r²SCAN+rVV10": -0.23, "optB88-vdW": -0.22, "RPBE": -0.24}, {"member": "Mo(321)", "rev-vdW-DF2": -0.42, "r²SCAN+rVV10": -0.53, "optB88-vdW": -0.49, "RPBE": -0.87}, {"member": "Ni(111)", "rev-vdW-DF2": -0.41, "r²SCAN+rVV10": -0.38, "optB88-vdW": -0.39, "RPBE": -0.41}, {"member": "NiSi(010)", "rev-vdW-DF2": 0.05, "r²SCAN+rVV10": 0.03, "optB88-vdW": -0.1, "RPBE": -0.14}, {"member": "NiSi(111)", "rev-vdW-DF2": -0.32, "r²SCAN+rVV10": -0.32, "optB88-vdW": -0.41, "RPBE": -0.67}, {"member": "NiSi₂(111)", "rev-vdW-DF2": -0.16, "r²SCAN+rVV10": -0.24, "optB88-vdW": -0.09, "RPBE": -0.21}, {"member": "Pt(111)", "rev-vdW-DF2": -1.13, "r²SCAN+rVV10": -1.31, "optB88-vdW": -0.97, "RPBE": -1.04}, {"member": "PtSi(011)", "rev-vdW-DF2": -0.55, "r²SCAN+rVV10": -0.78, "optB88-vdW": -0.48, "RPBE": -0.6}, {"member": "Rh(100)", "rev-vdW-DF2": -0.97, "r²SCAN+rVV10": -1.15, "optB88-vdW": -0.83, "RPBE": -0.86}, {"member": "Rh(211)", "rev-vdW-DF2": -0.6, "r²SCAN+rVV10": -0.73, "optB88-vdW": -0.57, "RPBE": -0.47}, {"member": "Ru(0001)", "rev-vdW-DF2": -0.09, "r²SCAN+rVV10": -0.07, "optB88-vdW": -0.08, "RPBE": -0.09}, {"member": "Ru(10-11)", "rev-vdW-DF2": -0.7, "r²SCAN+rVV10": -0.76, "optB88-vdW": -0.68, "RPBE": -0.76}, {"member": "Ru(10-15)", "note": "SiHOC(CH3)(CHC(CH3)(O))* is 0.17 eV higher in rev-vdW-DF2 in the lowest pose found with no bond past the usual limit.", "rev-vdW-DF2": -0.5, "r²SCAN+rVV10": -0.48, "optB88-vdW": -0.51, "RPBE": -0.79}, {"member": "ScSi(010)", "rev-vdW-DF2": -0.3, "r²SCAN+rVV10": -0.32, "optB88-vdW": -0.25}]}, {"quantity": "the barrier, as the rise from the reactants to the highest of them, the top and the products, in eV", "methods_and_checks": ["Plane-wave PAW DFT. rev-vdW-DF2 made the structures and vibrations, from starts that learned potentials proposed, and r²SCAN+rVV10, optB88-vdW and RPBE are single points on those structures. optB88-vdW is close kin to rev-vdW-DF2, so their agreement shows little, and RPBE has no dispersion, so it binds large fragments too weakly. A star marks what is adsorbed. Each fragment is alone in its cell on a clean face, where a film that grows is crowded and rough. Energies are electronic, with no zero-point energy unless they say so. Against 15 barriers of small molecules on Ru, Rh, Ir and NiAl, derived from measurements (three are those of functionals that match molecular beams, one of them RPBE), the mean absolute error was 0.41 eV (46% of the mean size) in rev-vdW-DF2, 0.50 (55%) in r²SCAN+rVV10, 0.35 (39%) in optB88-vdW and 0.16 (18%) in RPBE. On average rev-vdW-DF2 put the 7 from the gas 0.56 eV (77%) too low, the 5 splittings on the surface 0.29 eV (31%) too low and the 3 recombinations 0.28 eV (22%) too high. In rev-vdW-DF2, 29 differences between them of over 0.2 eV (0.87 on average) were 58% off, and 86% had the right sign. So rev-vdW-DF2 missed our pass mark (0.2 eV and 25%, with differences under 50% off and 85% right in sign). RPBE met it. Trends between faces are barely tested. No measured case had a halogen, a precursor or a large ligand, or was on Mo or a silicide."]}]}